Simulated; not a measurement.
{"material": "amorphous SiO₂/largely crystalline HfO₂ with an oxide layer of 75% Ge and 25% Pr", "family": "dipole layers between amorphous silica and largely crystalline hafnia", "design": {"dopant": "Ge", "codopant": "Pr", "share": 25}, "added_cations_1e14_per_cm2": {"Ge": 5.44, "Pr": 1.81}, "method": "Learned potentials made this structure. NEP89 quenched the two films, and PET-MAD relaxed them, and then, with every mass set to 25 u, melted the middle of the stack at 5000 K, held it at 3200 K for 4.5 ps, cooled it to 1400 K in 9 ps and then to 100 K, and relaxed it. r²SCAN in our DFT code at 500 eV (PAW, Γ point, dipole correction) then relaxed it for up to 12 steps, towards 0.12 eV/Å. Atoms tagged 0 stayed where the potentials put them, and those tagged 2 moved as one body. The undoped stacks' and crystalline oxides' values were calculated beforehand in our DFT code, with the same PAW files. A threshold shift is the vacuum step of a blank, which is the same stack with a layer of HfO₂, less this stack's. The learned potential is poor for open 4f shells, so it melted La in place of Pr, and only the DFT relaxation tells the two apart. There Pr is trivalent, with its 4f electrons held in the core, so their levels are left out of the gap.", "check_against_measurements": "This method missed its check: for six elements, differences between mean shifts were 0.32 V off, where 0.25 was allowed and predicting no change gives 0.44. That supports a large change's direction, and not its size. The other quantities are unchecked. No measured shift was compared for Ge. No measured shift was compared for Pr.", "limits": "There is no silicon channel, gate metal or fixed charge, and the layer was put at the interface by hand. The potentials have no explicit long-range electrostatics. PET-MAD's energies favour large dipoles more than r²SCAN's do, so it probably exaggerates differences between layers. The slab's free faces can set its gap. The melt's height is fixed by an assumed volume for each oxide, which the added thickness mostly repeats.", "note": "This is one small glass. Its step scatters from glass to glass by 0.6 to 1.2 V, depending on the layer, so only the mean of many is a prediction. A state's shares are as our DFT code divides it among the atoms, and another division would give other shares.", "caution": "Some of these results are doubtful; see the notes after them.", "zero_of_the_shifts": "The blank only adds HfO₂ to HfO₂, which should shift nothing, yet its vacuum step lies 0.26 ± 0.05 V from that of the stack with no layer, for an unknown cause. So the zero of these shifts is unsure by about that much, and those from the blank were mostly more negative than the measured ones. This layer's mean shift is negative from the blank and positive from the stack with no layer, so the calculation doesn't show which way it moves a threshold.", "threshold_shift_of_all_cells_V": {"mean": -0.194, "standard_error": 0.071, "cells": 126, "mean_from_the_stack_with_no_layer": 0.079}, "r2SCAN": {"vacuum_step_hafnia_less_silica_eV": -1.629, "slab_gap_eV": 4.14, "highest_filled_state_shares": {"Si": 0.0, "O": 0.95, "Hf": 0.03, "Pr": 0.0, "Ge": 0.02}, "lowest_empty_state_shares": {"Si": 0.0, "O": 0.43, "Hf": 0.55, "Pr": 0.0, "Ge": 0.02}, "threshold_shift_V": 0.381, "largest_force_left_eV_per_angstrom": 0.093, "dopants": {"Ge": {"effective_coordination_number": 3.96, "oxygen_bond_angstrom": 1.753, "share_of_its_oxygens_on_Si": 0.32, "share_of_its_oxygens_on_Hf": 0.64}, "Pr": {"effective_coordination_number": 6.39, "oxygen_bond_angstrom": 2.506, "share_of_its_oxygens_on_Si": 0.29, "share_of_its_oxygens_on_Hf": 0.79}}, "Si_O_Si_bridges": 43, "oxygens_on_one_Si": 10, "O_O_bonds": 0}, "structure_from_the_learned_potentials": {"cell_angstrom": [10.5, 10.5, 29.0], "elements": "Si O O O O O O Si O Si O O Si O Si Si O O O O O O O Si O Si Si Si O Si O O Si O Si O O O Si Si O O O O O O Si Si O O O O O O Si Si O O O O O Si Si O O O O Si O Si O Si Hf O O Hf O O Hf Hf Hf O O Hf O O Hf O O O O O O Hf Hf O O Hf O O O O O O O O Hf O O Hf O O Hf Hf O O Hf O O O O O O Hf O Hf O O O Hf O O O Hf Hf Hf Hf O O O O O Hf Hf Pr O O O Ge Ge O O O Ge O Ge O O Ge O O Pr O O O Ge O", "tags": "11101010101011101001100101010110001111101001011000011100110100110100000121111222111222112121221211121112111222122122121122212111121221212121222211111111111111111111111", "positions_angstrom": [[5.818, 3.627, 15.058], [2.501, 0.055, 11.19], [4.317, 10.464, 14.775], [4.388, 4.452, 6.023], [1.39, 8.548, 12.266], [7.135, 4.186, 5.956], [1.495, 2.56, 11.558], [8.097, 5.47, 6.331], [2.575, 6.28, 15.269], [2.338, 1.19, 5.767], [6.308, 0.992, 9.778], [5.652, 2.505, 7.4], [5.492, 7.464, 9.578], [6.883, 6.64, 9.851], [8.555, 4.118, 11.73], [0.326, 8.301, 8.392], [7.823, 9.673, 10.97], [5.387, 7.601, 8.001], [7.51, 8.94, 6.934], [5.173, 4.077, 13.651], [0.596, 6.5, 13.604], [2.685, 3.723, 7.735], [7.8, 0.941, 7.525], [0.925, 3.735, 10.56], [9.202, 10.196, 5.379], [3.948, 3.681, 12.702], [0.176, 9.542, 5.71], [0.026, 7.905, 12.887], [9.549, 5.746, 5.63], [2.782, 1.634, 11.212], [9.527, 7.66, 11.625], [5.148, 8.707, 5.739], [6.307, 1.23, 8.172], [0.181, 9.492, 7.324], [1.369, 9.449, 10.919], [4.26, 4.409, 11.288], [9.386, 8.3, 9.163], [4.131, 6.651, 9.906], [7.317, 5.233, 9.107], [5.132, 10.328, 5.995], [7.383, 4.19, 15.069], [1.743, 5.409, 5.795], [5.978, 4.854, 8.237], [10.07, 4.326, 11.146], [0.517, 6.892, 7.602], [3.283, 1.944, 9.678], [3.343, 5.689, 10.894], [0.481, 6.482, 6.028], [0.49, 7.967, 5.242], [2.345, 2.781, 5.31], [3.814, 0.568, 5.45], [5.472, 8.916, 10.314], [1.508, 8.605, 9.509], [8.489, 2.78, 12.628], [2.765, 4.144, 6.165], [6.256, 7.944, 6.67], [7.675, 4.215, 10.325], [2.555, 4.24, 13.352], [8.501, 5.274, 7.907], [3.833, 2.087, 12.381], [6.557, 0.323, 5.332], [7.849, 10.387, 6.263], [6.315, 10.215, 10.82], [10.362, 10.065, 10.836], [1.267, 0.123, 5.138], [0.866, 2.871, 9.176], [5.297, 0.058, 7.621], [2.272, 2.344, 8.48], [1.971, 1.234, 7.351], [5.749, 4.013, 6.846], [7.004, 6.656, 6.051], [9.19, 8.922, 10.644], [10.008, 2.228, 23.427], [8.607, 9.27, 18.996], [7.04, 5.826, 18.102], [0.898, 5.834, 19.52], [0.244, 8.177, 16.069], [3.61, 3.977, 23.854], [2.167, 7.476, 22.332], [4.758, 5.726, 23.42], [0.576, 6.14, 16.041], [4.814, 0.141, 19.894], [6.686, 7.11, 14.637], [10.006, 5.728, 23.436], [6.008, 5.726, 21.835], [6.05, 0.475, 23.801], [5.788, 1.996, 19.655], [6.723, 1.439, 17.987], [8.858, 7.479, 23.862], [1.813, 5.302, 17.666], [8.861, 0.484, 23.862], [1.944, 4.073, 20.253], [8.859, 3.976, 23.857], [4.756, 9.223, 23.426], [3.296, 9.556, 18.909], [0.757, 9.221, 21.85], [1.702, 0.168, 15.586], [8.551, 0.728, 18.119], [5.71, 0.251, 12.227], [0.801, 3.979, 23.8], [7.089, 7.373, 20.183], [4.355, 5.565, 18.491], [8.926, 10.363, 16.341], [3.285, 9.224, 22.038], [9.077, 6.544, 15.284], [3.184, 6.618, 12.244], [5.915, 5.569, 19.674], [8.537, 2.229, 22.038], [0.801, 0.478, 23.8], [7.423, 7.478, 22.328], [1.577, 2.6, 17.76], [3.609, 7.476, 23.853], [10.008, 9.227, 23.437], [8.371, 8.691, 15.322], [8.536, 9.23, 22.051], [3.282, 5.726, 22.037], [3.421, 3.924, 17.487], [0.764, 2.227, 21.845], [9.27, 2.302, 17.009], [10.06, 0.904, 19.514], [0.756, 5.731, 21.848], [3.288, 2.225, 22.044], [6.05, 3.983, 23.8], [1.117, 2.225, 19.742], [3.61, 0.474, 23.856], [0.096, 9.253, 19.885], [10.076, 6.219, 17.829], [5.094, 4.431, 16.264], [9.907, 7.341, 19.978], [7.424, 0.479, 22.334], [1.959, 7.632, 20.068], [8.535, 5.729, 22.047], [6.049, 7.472, 23.796], [8.432, 7.199, 18.441], [7.421, 3.979, 22.328], [6.39, 9.32, 19.794], [4.756, 2.226, 23.433], [2.054, 0.404, 20.209], [6.01, 2.232, 21.85], [4.196, 2.897, 18.935], [0.8, 7.478, 23.81], [6.01, 9.222, 21.843], [2.172, 3.976, 22.328], [2.173, 0.475, 22.329], [8.734, 1.849, 14.69], [10.235, 3.879, 19.068], [0.073, 4.185, 15.769], [3.632, 0.426, 17.564], [3.304, 0.9, 15.928], [1.535, 9.199, 16.538], [3.5, 2.6, 15.802], [7.254, 10.156, 14.382], [8.164, 5.407, 12.681], [7.793, 5.783, 14.347], [1.927, 5.042, 10.415], [0.028, 3.466, 17.366], [4.963, 8.345, 18.777], [6.759, 3.843, 20.136], [2.318, 5.961, 13.589], [3.048, 8.427, 16.999], [6.207, 2.015, 14.805], [5.135, 7.037, 16.662], [7.346, 8.201, 17.043], [1.15, 9.557, 18.237], [7.342, 0.574, 20.264], [5.767, 0.438, 13.963], [9.713, 8.906, 13.824]]}, "structure_after_r2SCAN": {"cell_angstrom": [10.5, 10.5, 29.0], "elements": "Si O O O O O O Si O Si O O Si O Si Si O O O O O O O Si O Si Si Si O Si O O Si O Si O O O Si Si O O O O O O Si Si O O O O O O Si Si O O O O O Si Si O O O O Si O Si O Si Hf O O Hf O O Hf Hf Hf O O Hf O O Hf O O O O O O Hf Hf O O Hf O O O O O O O O Hf O O Hf O O Hf Hf O O Hf O O O O O O Hf O Hf O O O Hf O O O Hf Hf Hf Hf O O O O O Hf Hf Pr O O O Ge Ge O O O Ge O Ge O O Ge O O Pr O O O Ge O", "tags": "11101010101011101001100101010110001111101001011000011100110100110100000121111222111222112121221211121112111222122122121122212111121221212121222211111111111111111111111", "positions_angstrom": [[5.929, 3.319, 14.975], [2.489, -0.072, 11.222], [4.5, 10.088, 14.734], [4.388, 4.452, 6.023], [1.448, 8.282, 12.204], [7.135, 4.186, 5.956], [1.514, 2.44, 11.549], [8.097, 5.47, 6.331], [2.672, 6.054, 15.22], [2.338, 1.19, 5.767], [6.34, 0.929, 9.771], [5.652, 2.505, 7.4], [5.494, 7.412, 9.571], [6.89, 6.598, 9.858], [8.578, 3.968, 11.704], [0.326, 8.301, 8.392], [7.83, 9.522, 10.961], [5.387, 7.601, 8.001], [7.51, 8.94, 6.934], [5.373, 3.757, 13.531], [0.688, 6.184, 13.49], [2.685, 3.723, 7.735], [7.8, 0.941, 7.525], [0.956, 3.652, 10.593], [9.202, 10.196, 5.379], [4.094, 3.481, 12.613], [0.176, 9.542, 5.71], [0.093, 7.594, 12.806], [9.549, 5.746, 5.63], [2.784, 1.5, 11.181], [9.56, 7.445, 11.551], [5.148, 8.707, 5.739], [6.307, 1.23, 8.172], [0.181, 9.492, 7.324], [1.383, 9.304, 10.951], [4.367, 4.265, 11.219], [9.39, 8.279, 9.149], [4.155, 6.558, 9.886], [7.332, 5.198, 9.11], [5.132, 10.328, 5.995], [7.496, 3.881, 15.046], [1.743, 5.409, 5.795], [5.978, 4.854, 8.237], [10.1, 4.229, 11.173], [0.517, 6.892, 7.602], [3.266, 1.849, 9.652], [3.44, 5.558, 10.889], [0.481, 6.482, 6.028], [0.49, 7.967, 5.242], [2.345, 2.781, 5.31], [3.814, 0.568, 5.45], [5.454, 8.859, 10.31], [1.515, 8.572, 9.49], [8.51, 2.602, 12.55], [2.765, 4.144, 6.165], [6.256, 7.944, 6.67], [7.709, 4.148, 10.295], [2.741, 4.034, 13.336], [8.501, 5.274, 7.907], [3.895, 1.908, 12.287], [6.557, 0.323, 5.332], [7.849, 10.387, 6.263], [6.352, 10.131, 10.784], [10.366, 9.898, 10.971], [1.267, 0.123, 5.138], [0.873, 2.85, 9.179], [5.297, 0.058, 7.621], [2.272, 2.344, 8.48], [1.971, 1.234, 7.351], [5.749, 4.013, 6.846], [7.004, 6.656, 6.051], [9.2, 8.775, 10.67], [10.272, 1.823, 23.29], [8.884, 8.889, 18.874], [7.218, 5.474, 17.959], [1.117, 5.43, 19.415], [0.399, 7.8, 16.06], [3.875, 3.572, 23.717], [2.432, 7.07, 22.195], [5.023, 5.32, 23.283], [0.69, 5.771, 15.964], [5.054, -0.292, 19.782], [6.735, 6.805, 14.673], [10.271, 5.322, 23.299], [6.272, 5.321, 21.698], [6.314, 0.07, 23.664], [5.968, 1.588, 19.531], [6.905, 1.047, 17.873], [9.123, 7.073, 23.725], [1.99, 4.91, 17.545], [9.126, 0.079, 23.725], [2.21, 3.671, 20.113], [9.124, 3.571, 23.72], [5.021, 8.818, 23.289], [3.492, 9.099, 18.863], [1.022, 8.815, 21.713], [1.906, -0.259, 15.51], [8.752, 0.376, 18.062], [5.815, 0.172, 12.209], [1.066, 3.574, 23.663], [7.361, 6.976, 20.053], [4.534, 5.115, 18.432], [9.099, 10.056, 16.263], [3.55, 8.819, 21.901], [9.153, 6.234, 15.322], [3.358, 6.45, 12.27], [6.132, 5.184, 19.548], [8.802, 1.823, 21.901], [1.066, 0.072, 23.663], [7.688, 7.072, 22.192], [1.734, 2.21, 17.608], [3.874, 7.07, 23.716], [10.273, 8.822, 23.3], [8.457, 8.433, 15.298], [8.801, 8.824, 21.914], [3.546, 5.321, 21.9], [3.58, 3.521, 17.415], [1.029, 1.821, 21.708], [9.395, 1.987, 16.97], [10.303, 0.534, 19.419], [1.02, 5.325, 21.711], [3.553, 1.819, 21.906], [6.315, 3.577, 23.664], [1.391, 1.81, 19.606], [3.875, 0.068, 23.72], [0.294, 8.867, 19.78], [10.247, 5.768, 17.755], [5.166, 4.138, 16.137], [10.136, 6.943, 19.86], [7.689, 0.073, 22.197], [2.22, 7.235, 19.95], [8.8, 5.323, 21.91], [6.314, 7.067, 23.659], [8.638, 6.824, 18.314], [7.686, 3.574, 22.191], [6.616, 8.906, 19.615], [5.021, 1.82, 23.296], [2.308, 0.002, 20.096], [6.275, 1.827, 21.713], [4.34, 2.412, 18.816], [1.065, 7.073, 23.673], [6.275, 8.816, 21.706], [2.437, 3.57, 22.191], [2.438, 0.069, 22.192], [8.81, 1.665, 14.646], [10.47, 3.502, 19.008], [0.186, 3.811, 15.67], [3.83, -0.018, 17.505], [3.477, 0.501, 15.894], [1.738, 8.786, 16.469], [3.69, 2.198, 15.738], [7.409, 9.889, 14.298], [8.194, 5.229, 12.69], [7.866, 5.508, 14.371], [1.984, 4.942, 10.493], [0.191, 3.112, 17.288], [5.128, 7.842, 18.789], [6.947, 3.443, 19.975], [2.439, 5.744, 13.545], [3.24, 8.007, 16.964], [6.343, 1.716, 14.793], [5.235, 6.659, 16.632], [7.43, 7.952, 17.07], [1.362, 9.174, 18.158], [7.582, 0.172, 20.116], [5.908, 0.164, 13.933], [9.8, 8.525, 13.822]]}, "notes_on_the_results": {"known_limit": "Where our DFT code holds a lanthanide's 4f shell in the core, it uses pslibrary's PAW files with an added f projector. That projector was set by agreement with VASP, so a repeat in VASP isn't wholly independent. "}, "run_times": ["melt and quench of 2 cells with the learned potential PET-MAD, 64 runs (167 atoms): 2,354 to 7,652 s each on 4 vCPUs (AMD EPYC, Intel Xeon).", "r²SCAN relaxation in our DFT code, 128 runs (167 atoms): 115 to 1,089 s each on 16 vCPUs (AMD EPYC, Intel Xeon).", "HSE06 single point in our DFT code, 4 runs (167 atoms): 449 to 905 s each on 16 vCPUs (AMD EPYC, Intel Xeon)."]}